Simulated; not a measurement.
{"material": "amorphous Si₀.₆Hf₀.₄O₂ on monolayer WS₂", "family": "amorphous insulators on monolayer channels", "design": {"channel": "WS2", "host": "Si", "guest": "Hf", "share": 0.4, "nitrogen": 0}, "what": "one periodic stack of amorphous Si₀.₆Hf₀.₄O₂ and monolayer WS₂, with two interfaces", "formula": "Hf16W12H8O84S24Si24", "method": "A stack is periodic, with one perfect trigonal prismatic sheet of 12 formula units between the two faces of a film of the insulator. The film was melted and quenched alone by the learned potential PET-MAD, with every mass set to 25 u, and four hydrogens on each face, which extra anions balance (two H₂O in an oxide). Restraints kept it within 21 Å, the anions apart, and each hydrogen on an anion near its face. That potential, with D3's dispersion, laid the sheet on the film and set the stack's height. Then r²SCAN+rVV10 relaxed its atoms for up to about eight steps at Γ, and r²SCAN at one other k-point lined up the sheet and the film's middle by the potentials at their atoms. The insulator's edges are medians over 6 cells of the glass alone, which PET-MAD quenched and r²SCAN relaxed. They are from PBE0 with 1/ε∞ of exact exchange, in one snapshot of PET-MAD's zero-point and 300 K vibrations. The sheet is cut from the 2H crystal, as r²SCAN+rVV10 relaxes that. Its edges are the free sheet's in HSE06, each moved as spin–orbit coupling moves r²SCAN's. The code is our DFT code, but for the crystal, the spin–orbit shifts and the glass's ε∞, which are VASP's.", "check_against_measurements": {"summary": "This method failed its check, against 20 barriers for holes by photoemission on MoS₂ and WS₂ of one or more layers. A change of insulator was 1.31 eV off (root mean square), where 0.5 was allowed and predicting no change gives 1.28. The values were 1.0 eV off, and the worst, one each of TiO₂ and ZnO, 2.5 eV. Three changes of channel on silica were 0.95 eV off, against 0.57. Six conduction edges by internal photoemission were from 0.4 eV too low to 1.4 eV too high. These figures are from before hydrogen was tethered to the anions in the melt. The channel's gap, which the barrier for electrons subtracts, is unchecked, as are the density, the permittivity and the bonds.", "properties": {}}, "caveats": ["The barriers rest on the dipoles of the film's faces, which the potential and the assumed amount of hydrogen set, and the standard errors leave that out. The potential feels no long-range field, and nothing keeps a film unpolarised. So a stack's barriers are for the film's middle, between faces whose own can differ by 2 eV. An insulator that is grown on a sheet may meet it quite differently, and its screening of the sheet's gap isn't included.", "A stack has a gap if r²SCAN gives it over 0.3 eV at its one k-point. The others are averaged in, and the mean is unsound if they are the majority.", "By our own rule, a cell is partly crystallised if its cations' strongest Bragg peak is over half a perfect crystal's. Glassy ones have 0.15 to 0.4 of it, and some lie between.", "The hybrid's gaps of these glasses can miss those of real films by about 2 eV either way. Silica's is 9.9 eV against a measured 8.9 (Afanas'ev and Stesmans, 2000).", "The quick quench leaves defects in some films, such as molecules of water, or silicon with under four anions."], "against_photoemission": "This very pair wasn't compared. In the check's SiO₂ on monolayer WS₂, the barrier for holes is 0.97 eV above one group's measured value. In the check's SiO₂ on multilayer WS₂, the insulator's conduction edge over the channel's valence edge is 0.59 eV above one group's measured value, and the barrier for holes is 0.85 eV above one group's measured value. This design may miss by another amount.", "this_stack": {"electron_barrier_ev": 1.907, "hole_barrier_ev": 3.984, "r2scan_gap_at_one_k_point_ev": 2.474}, "mean_of_all_stacks": {"electron_barrier_ev": 1.982, "hole_barrier_ev": 3.908, "percent_with_a_gap": 100.0}, "partly_crystallised": false, "strongest_bragg_peak_of_the_cations": 0.165, "closest_pair_across_without_hydrogen": {"atoms": "S–O", "angstrom": 2.93}, "hydrogens_on_no_anion": 0, "oxygens_with_two_or_more_hydrogens": 1, "silicons_with_under_four_anions": 0, "quench_ps": 13.8, "structure_from_learned_potential": {"lattice_angstrom": [[10.97, 0.0, 0.0], [-5.485, 9.5, 0.0], [0.0, 0.0, 25.916]], "sites_fractional": [["W", 0.1751, 0.6734, 0.0466], ["S", 0.8424, 0.3398, 0.9875], ["S", 0.842, 0.3399, 0.1076], ["W", 0.3418, 0.0074, 0.0462], ["S", 0.0079, 0.6736, 0.987], ["S", 0.0099, 0.6737, 0.1075], ["W", 0.1751, 0.1733, 0.0478], ["S", 0.8412, 0.8395, 0.9878], ["S", 0.8415, 0.8399, 0.1082], ["W", 0.3416, 0.5066, 0.0474], ["S", 0.0084, 0.1727, 0.9882], ["S", 0.0085, 0.1737, 0.1083], ["W", 0.5094, 0.8411, 0.0462], ["S", 0.1751, 0.506, 0.9868], ["S", 0.1757, 0.5084, 0.1073], ["W", 0.5089, 0.3404, 0.0473], ["S", 0.1732, 0.0066, 0.9871], ["S", 0.1759, 0.0063, 0.1074], ["W", 0.6755, 0.673, 0.0477], ["S", 0.3412, 0.3397, 0.9872], ["S", 0.3421, 0.3407, 0.1076], ["W", 0.8412, 0.0064, 0.0479], ["S", 0.509, 0.6724, 0.987], ["S", 0.5081, 0.6747, 0.1071], ["W", 0.6749, 0.1727, 0.0471], ["S", 0.3417, 0.8402, 0.9859], ["S", 0.3434, 0.8419, 0.1053], ["W", 0.8421, 0.5068, 0.0475], ["S", 0.5091, 0.1742, 0.9866], ["S", 0.5076, 0.1725, 0.1071], ["W", 0.0078, 0.8394, 0.0476], ["S", 0.6758, 0.5072, 0.9872], ["S", 0.6753, 0.5068, 0.1078], ["W", 0.0091, 0.3401, 0.0477], ["S", 0.677, 0.0075, 0.9868], ["S", 0.6735, 0.0061, 0.1072], ["Si", 0.968, 0.9645, 0.6564], ["O", 0.0212, 0.3692, 0.668], ["Hf", 0.5782, 0.606, 0.6887], ["O", 0.7842, 0.0126, 0.7772], ["O", 0.049, 0.0527, 0.7941], ["O", 0.0084, 0.7356, 0.7716], ["O", 0.2434, 0.2642, 0.7336], ["O", 0.0408, 0.2911, 0.4602], ["O", 0.3083, 0.2575, 0.631], ["O", 0.9117, 0.5149, 0.7134], ["Si", 0.11, 0.1867, 0.3259], ["Si", 0.3617, 0.8712, 0.7338], ["Si", 0.572, 0.7091, 0.3948], ["O", 0.4295, 0.3286, 0.4469], ["Si", 0.1379, 0.7512, 0.8071], ["O", 0.9918, 0.309, 0.8828], ["Si", 0.2723, 0.9529, 0.4282], ["Si", 0.4659, 0.5842, 0.2497], ["Si", 0.8638, 0.5972, 0.7524], ["Si", 0.637, 0.9195, 0.7465], ["O", 0.3592, 0.5258, 0.2999], ["Hf", 0.1021, 0.4468, 0.8315], ["Si", 0.2192, 0.4478, 0.2618], ["O", 0.2565, 0.6962, 0.4875], ["O", 0.5121, 0.4968, 0.5316], ["O", 0.4095, 0.999, 0.4643], ["O", 0.6416, 0.5616, 0.6252], ["O", 0.1019, 0.6244, 0.8467], ["Si", 0.342, 0.3608, 0.7823], ["O", 0.5102, 0.346, 0.3515], ["Si", 0.912, 0.5058, 0.5332], ["Hf", 0.6606, 0.6237, 0.8062], ["Hf", 0.799, 0.0325, 0.3885], ["Hf", 0.2228, 0.7585, 0.5528], ["O", 0.7258, 0.8315, 0.415], ["O", 0.7639, 0.5425, 0.3093], ["O", 0.9704, 0.1714, 0.3528], ["O", 0.018, 0.6472, 0.5638], ["O", 0.8187, 0.8164, 0.2653], ["O", 0.7113, 0.9421, 0.3222], ["Si", 0.1817, 0.6876, 0.2609], ["O", 0.5484, 0.7404, 0.5331], ["O", 0.2938, 0.6616, 0.5964], ["Si", 0.5783, 0.0964, 0.4701], ["Hf", 0.1375, 0.5032, 0.4572], ["O", 0.3489, 0.5379, 0.6761], ["Hf", 0.9765, 0.8281, 0.3038], ["O", 0.1252, 0.8902, 0.461], ["Hf", 0.2277, 0.0613, 0.7806], ["Hf", 0.6406, 0.2381, 0.5655], ["O", 0.1663, 0.345, 0.5889], ["O", 0.5395, 0.1461, 0.6499], ["O", 0.5564, 0.7386, 0.6365], ["O", 0.1214, 0.9784, 0.6557], ["O", 0.5961, 0.6226, 0.3494], ["O", 0.8563, 0.8639, 0.613], ["O", 0.9551, 0.0254, 0.4436], ["O", 0.899, 0.3629, 0.5573], ["O", 0.2601, 0.7573, 0.2067], ["Hf", 0.9189, 0.8234, 0.447], ["Hf", 0.3278, 0.0794, 0.6357], ["O", 0.9364, 0.7846, 0.376], ["O", 0.5589, 0.7528, 0.2467], ["Si", 0.3729, 0.2593, 0.3903], ["O", 0.8525, 0.0047, 0.8968], ["Si", 0.6718, 0.1307, 0.6706], ["O", 0.7578, 0.0017, 0.2219], ["Si", 0.3075, 0.7265, 0.3666], ["O", 0.2443, 0.7389, 0.7661], ["O", 0.2966, 0.9447, 0.5833], ["Hf", 0.3194, 0.3134, 0.5516], ["Si", 0.6467, 0.5052, 0.3544], ["Si", 0.4542, 0.5975, 0.5023], ["O", 0.1177, 0.5153, 0.2601], ["O", 0.4687, 0.7695, 0.3819], ["O", 0.0002, 0.3736, 0.7682], ["O", 0.7643, 0.2468, 0.7133], ["O", 0.6553, 0.9836, 0.6886], ["O", 0.2894, 0.48, 0.5043], ["O", 0.0646, 0.7311, 0.27], ["O", 0.1778, 0.1705, 0.507], ["O", 0.7843, 0.6974, 0.5036], ["O", 0.2001, 0.5686, 0.3869], ["O", 0.2135, 0.9129, 0.827], ["Si", 0.9258, 0.3752, 0.7149], ["Si", 0.7139, 0.8801, 0.2657], ["O", 0.321, 0.9954, 0.7219], ["O", 0.5641, 0.5814, 0.8702], ["O", 0.9638, 0.5162, 0.4743], ["O", 0.9238, 0.1032, 0.5351], ["O", 0.1352, 0.2817, 0.2732], ["O", 0.5667, 0.5163, 0.2382], ["O", 0.7529, 0.1678, 0.6162], ["Hf", 0.6261, 0.4501, 0.476], ["O", 0.721, 0.5284, 0.4105], ["O", 0.2428, 0.2705, 0.3653], ["O", 0.506, 0.9357, 0.7679], ["O", 0.3019, 0.7455, 0.3051], ["O", 0.5979, 0.7548, 0.7461], ["O", 0.9997, 0.1284, 0.6504], ["Si", 0.3909, 0.69, 0.6453], ["O", 0.3269, 0.5046, 0.2104], ["O", 0.7552, 0.6365, 0.7245], ["O", 0.3119, 0.0908, 0.3931], ["Si", 0.8916, 0.9489, 0.7745], ["O", 0.2709, 0.4335, 0.8151], ["O", 0.4516, 0.2265, 0.5656], ["O", 0.673, 0.0825, 0.4255], ["O", 0.6266, 0.2641, 0.4787], ["Hf", 0.1903, 0.328, 0.6676], ["O", 0.5068, 0.6028, 0.4434], ["O", 0.7442, 0.4572, 0.5422], ["O", 0.7721, 0.5247, 0.8043], ["O", 0.3578, 0.2397, 0.8132], ["O", 0.0889, 0.0355, 0.3081], ["O", 0.8209, 0.8158, 0.8134], ["O", 0.6114, 0.0698, 0.5288], ["O", 0.2604, 0.8337, 0.389], ["O", 0.3739, 0.8037, 0.6801], ["O", 0.4923, 0.4784, 0.7572], ["Hf", 0.6949, 0.713, 0.5737], ["Hf", 0.9513, 0.2312, 0.5909], ["Si", 0.0308, 0.1538, 0.486], ["O", 0.9011, 0.915, 0.714], ["H", 0.8383, 0.0915, 0.2298], ["H", 0.7223, 0.536, 0.2755], ["H", 0.5164, 0.425, 0.2222], ["H", 0.3535, 0.771, 0.2035], ["H", 0.9304, 0.3079, 0.9098], ["H", 0.9007, 0.0931, 0.8785], ["H", 0.8374, 0.9321, 0.8723], ["H", 0.5194, 0.5674, 0.9032]]}, "structure_after_r2scan": {"lattice_angstrom": [[10.97, 0.0, 0.0], [-5.485, 9.5, 0.0], [0.0, 0.0, 25.916]], "sites_fractional": [["W", 0.1974, 0.697, 0.0463], ["S", 0.8638, 0.3633, 0.9866], ["S", 0.8638, 0.3632, 0.1072], ["W", 0.3639, 0.0306, 0.0461], ["S", 0.0304, 0.697, 0.986], ["S", 0.0313, 0.6967, 0.1074], ["W", 0.1972, 0.1966, 0.0469], ["S", 0.8634, 0.8624, 0.9868], ["S", 0.864, 0.8633, 0.1078], ["W", 0.3637, 0.5298, 0.0468], ["S", 0.0306, 0.1962, 0.9867], ["S", 0.0308, 0.1968, 0.1077], ["W", 0.531, 0.8641, 0.0463], ["S", 0.1973, 0.5298, 0.9859], ["S", 0.1973, 0.5306, 0.1069], ["W", 0.531, 0.3636, 0.0465], ["S", 0.1961, 0.0299, 0.986], ["S", 0.1977, 0.0299, 0.1072], ["W", 0.6974, 0.6964, 0.0472], ["S", 0.3638, 0.3632, 0.986], ["S", 0.3645, 0.3633, 0.1071], ["W", 0.8638, 0.0299, 0.047], ["S", 0.531, 0.6964, 0.9864], ["S", 0.5299, 0.6971, 0.1073], ["W", 0.6967, 0.1961, 0.0466], ["S", 0.3641, 0.8638, 0.9855], ["S", 0.3649, 0.8648, 0.1062], ["W", 0.8643, 0.5307, 0.0468], ["S", 0.531, 0.1972, 0.9857], ["S", 0.5302, 0.1965, 0.107], ["W", 0.0304, 0.863, 0.0469], ["S", 0.698, 0.5308, 0.9862], ["S", 0.6974, 0.5296, 0.1075], ["W", 0.0311, 0.3633, 0.0468], ["S", 0.6981, 0.0305, 0.986], ["S", 0.6965, 0.03, 0.1072], ["Si", 0.9606, 0.9711, 0.653], ["O", 0.0234, 0.378, 0.6661], ["Hf", 0.5745, 0.6204, 0.6872], ["O", 0.7881, 0.0288, 0.7725], ["O", 0.0486, 0.0627, 0.7903], ["O", 0.0155, 0.7517, 0.7664], ["O", 0.2478, 0.2779, 0.7331], ["O", 0.0201, 0.2633, 0.4561], ["O", 0.3046, 0.2579, 0.6306], ["O", 0.9183, 0.5334, 0.7065], ["Si", 0.106, 0.1617, 0.3304], ["Si", 0.3657, 0.8872, 0.7302], ["Si", 0.5595, 0.6801, 0.3952], ["O", 0.407, 0.3072, 0.4587], ["Si", 0.1416, 0.7678, 0.8046], ["O", 0.9911, 0.3196, 0.879], ["Si", 0.2623, 0.9265, 0.4335], ["Si", 0.4555, 0.5551, 0.2554], ["Si", 0.8706, 0.6134, 0.7469], ["Si", 0.6457, 0.9415, 0.7388], ["O", 0.3468, 0.5005, 0.3055], ["Hf", 0.1026, 0.4627, 0.8302], ["Si", 0.2082, 0.4236, 0.2667], ["O", 0.2384, 0.6714, 0.487], ["O", 0.5001, 0.4911, 0.5349], ["O", 0.396, 0.9653, 0.4713], ["O", 0.6394, 0.5724, 0.6246], ["O", 0.1022, 0.6403, 0.8441], ["Si", 0.3437, 0.3763, 0.782], ["O", 0.4962, 0.3204, 0.3641], ["Si", 0.9131, 0.5109, 0.5301], ["Hf", 0.6675, 0.6291, 0.804], ["Hf", 0.7833, 0.0018, 0.3922], ["Hf", 0.2117, 0.7669, 0.5454], ["O", 0.7141, 0.801, 0.4154], ["O", 0.7459, 0.4958, 0.3152], ["O", 0.9569, 0.1248, 0.3552], ["O", 0.0071, 0.6589, 0.5593], ["O", 0.8159, 0.803, 0.2741], ["O", 0.6878, 0.9144, 0.3269], ["Si", 0.1702, 0.6614, 0.2633], ["O", 0.5332, 0.7329, 0.5261], ["O", 0.2804, 0.6719, 0.5935], ["Si", 0.567, 0.074, 0.4737], ["Hf", 0.1071, 0.4791, 0.4608], ["O", 0.3441, 0.5479, 0.6734], ["Hf", 0.9808, 0.8163, 0.3068], ["O", 0.1186, 0.8598, 0.4692], ["Hf", 0.2306, 0.0782, 0.7793], ["Hf", 0.6114, 0.2195, 0.5652], ["O", 0.1707, 0.3511, 0.5881], ["O", 0.5361, 0.1491, 0.6473], ["O", 0.5467, 0.745, 0.6308], ["O", 0.1105, 0.9774, 0.6516], ["O", 0.5858, 0.5955, 0.3493], ["O", 0.8463, 0.8702, 0.6101], ["O", 0.9324, 0.9894, 0.451], ["O", 0.9677, 0.4019, 0.5447], ["O", 0.2433, 0.7279, 0.2083], ["Hf", 0.9084, 0.7905, 0.4502], ["Hf", 0.3164, 0.0767, 0.636], ["O", 0.9397, 0.7702, 0.3787], ["O", 0.5524, 0.7224, 0.2516], ["Si", 0.3564, 0.2379, 0.4013], ["O", 0.8735, 0.0204, 0.8945], ["Si", 0.6802, 0.1552, 0.6673], ["O", 0.7416, 0.9741, 0.2266], ["Si", 0.2913, 0.6996, 0.3697], ["O", 0.2554, 0.7598, 0.766], ["O", 0.2967, 0.9449, 0.5843], ["Hf", 0.3047, 0.302, 0.5476], ["Si", 0.6341, 0.4776, 0.3594], ["Si", 0.4387, 0.5823, 0.5004], ["O", 0.1053, 0.4892, 0.2644], ["O", 0.4506, 0.7357, 0.3859], ["O", 0.0047, 0.397, 0.7659], ["O", 0.7667, 0.2654, 0.7124], ["O", 0.6725, 0.0081, 0.6804], ["O", 0.275, 0.4607, 0.5003], ["O", 0.0543, 0.7069, 0.2729], ["O", 0.1513, 0.1468, 0.5107], ["O", 0.7666, 0.6716, 0.506], ["O", 0.1766, 0.5443, 0.3905], ["O", 0.2139, 0.9288, 0.8251], ["Si", 0.9304, 0.3928, 0.712], ["Si", 0.7016, 0.8555, 0.271], ["O", 0.3175, 0.0072, 0.7193], ["O", 0.5647, 0.5751, 0.8666], ["O", 0.9433, 0.526, 0.4685], ["O", 0.9046, 0.1043, 0.5371], ["O", 0.126, 0.2582, 0.2791], ["O", 0.5503, 0.4799, 0.245], ["O", 0.7678, 0.2203, 0.6137], ["Hf", 0.615, 0.4386, 0.481], ["O", 0.7113, 0.5157, 0.4155], ["O", 0.2293, 0.2479, 0.3733], ["O", 0.5174, 0.9637, 0.7593], ["O", 0.2892, 0.7197, 0.3081], ["O", 0.6009, 0.7759, 0.7387], ["O", 0.9984, 0.1371, 0.6479], ["Si", 0.3809, 0.6974, 0.6408], ["O", 0.3168, 0.4807, 0.2158], ["O", 0.7543, 0.6472, 0.722], ["O", 0.2988, 0.0703, 0.4041], ["Si", 0.8901, 0.959, 0.7712], ["O", 0.2715, 0.4492, 0.8138], ["O", 0.4311, 0.2153, 0.563], ["O", 0.6595, 0.0567, 0.4294], ["O", 0.605, 0.2405, 0.4793], ["Hf", 0.1924, 0.3349, 0.6659], ["O", 0.5005, 0.5724, 0.4439], ["O", 0.7425, 0.4307, 0.5442], ["O", 0.7835, 0.5367, 0.7995], ["O", 0.3601, 0.2559, 0.8131], ["O", 0.1051, 0.0208, 0.3108], ["O", 0.8186, 0.8257, 0.8099], ["O", 0.6025, 0.0541, 0.533], ["O", 0.2543, 0.8167, 0.391], ["O", 0.3747, 0.8155, 0.6773], ["O", 0.4929, 0.4949, 0.7561], ["Hf", 0.6804, 0.717, 0.5726], ["Hf", 0.9576, 0.2494, 0.589], ["Si", 0.007, 0.1313, 0.4878], ["O", 0.8959, 0.9221, 0.7108], ["H", 0.8162, 0.0678, 0.234], ["H", 0.7077, 0.4914, 0.2809], ["H", 0.5037, 0.3963, 0.2241], ["H", 0.317, 0.7115, 0.1966], ["H", 0.9246, 0.3103, 0.9055], ["H", 0.92, 0.1067, 0.8748], ["H", 0.8633, 0.9465, 0.8715], ["H", 0.5129, 0.5521, 0.8982]]}, "definitions": "The barrier for holes is the channel's valence edge less the insulator's, and that for electrons is the insulator's conduction edge less the channel's. By our own rule, the glass's valence edge passes over one filled level for every 20 anions, which in oxides usually puts it 0.2 to 0.7 eV under the highest, and with nitrogen can put it further. Its conduction edge passes over up to as many empty levels that are spread over fewer than ten atoms.", "run_times": ["r²SCAN and HSE06 on the channel in our DFT code, 2 runs (3 to 12 atoms): 22 to 28 s each on 16 vCPUs (AMD EPYC, Intel Xeon).", "melt, quench and vibrations of the glass with PET-MAD, 6 runs (105 atoms): 2,410 to 2,754 s each on 4 vCPUs (AMD EPYC).", "r²SCAN relaxation of the glass in our DFT code, 6 runs (105 atoms): 123 to 707 s each on 16 vCPUs (AMD EPYC, Intel Xeon).", "levels of the glass in our DFT code, once with HSE06 and twice with dielectric-dependent PBE0, 6 runs (105 atoms): 325 to 522 s each on 16 vCPUs (AMD EPYC).", "melt and quench of the film with PET-MAD, 16 runs (132 atoms): 745 to 2,670 s each on 4 vCPUs (AMD EPYC, Intel Xeon).", "relaxation of the sheet on the film with PET-MAD and D3, 16 runs (168 atoms): 366 to 956 s each on 4 vCPUs (AMD EPYC, Intel Xeon).", "r²SCAN+rVV10 relaxation of the stack in our DFT code, 16 runs (168 atoms): 78 to 329 s each on 16 vCPUs (AMD EPYC, Intel Xeon)."]}